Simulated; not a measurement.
{"formula": "LuNbO4", "space_group": "P2/c", "property": "elastic stiffness", "method": {"name": "r²SCAN, from the stresses under strains of about 1% with the atoms relaxed, at 0 K", "program": "dft", "known_error": "In our tests of r²SCAN on semiconductors and insulators without moments, the bulk modulus was typically 6% from the measured one (167 crystals), and the shear modulus 4%, mostly too high (57)."}, "notes": ["The constants are the independent ones, in Voigt's notation, with x along a and y in the plane of a and b.", "The first three moduli are a polycrystal's, as Hill's means of Reuss's and Voigt's bounds, and they give the sound speeds and the Debye temperature. The hydrostatic bulk modulus is a single crystal's, in the limit of zero pressure. The minimum conductivity is Cahill's estimate of what vibrations alone would carry in the same solid fully disordered, at high temperature, and isn't the crystal's.", "An elastically stable crystal can still have unstable vibrations.", "The remaining notes are on the crystal's structure and ground state.", "In a wide-gap oxide of Ti, V, Nb, Ta, Mo or W, the gap in r²SCAN is typically 0 to 15% below the measured edge of absorption, by our tests."], "values": {"bulk_modulus_GPa": 166, "shear_modulus_GPa": 68.4, "young_modulus_GPa": 180, "poisson_ratio": 0.32, "elastically_stable": true, "elastic_constants_GPa": {"C11": 349, "C12": 97.8, "C13": 128, "C22": 207, "C23": 116, "C33": 315, "C44": 56.9, "C55": 56.7, "C66": 64.8, "C15": 21.5, "C25": 11.4, "C35": 1.0, "C46": 1.8}, "density_g_per_cm3": 7.8, "hydrostatic_bulk_modulus_GPa": 159, "bulk_modulus_bounds_GPa": [159, 173], "shear_modulus_bounds_GPa": [65.8, 71.0], "universal_anisotropy_index": 0.48, "bulk_over_shear_modulus": 2.43, "young_moduli_along_x_y_z_GPa": [276, 155, 232], "linear_compressibilities_along_x_y_z_per_TPa": [1.49, 3.48, 1.29], "longitudinal_sound_speed_km_per_s": 5.74, "transverse_sound_speed_km_per_s": 2.96, "mean_sound_speed_km_per_s": 3.32, "debye_temperature_K": 434, "minimum_lattice_thermal_conductivity_W_per_m_K": 1.3}, "structure": {"cell": {"a": 5.051, "b": 5.358, "c": 5.246, "beta": 95.29}, "sites": [["Lu", "2e", 0, 0.2409, 0.25], ["Nb", "2f", 0.5, 0.7088, 0.25], ["O", "4g", 0.2503, 0.0744, 0.5891], ["O", "4g", 0.2605, 0.4403, 0.9799]], "relaxed_in": "r²SCAN", "starting_structure": "a calculated one from the Materials Project"}, "ground_state": {"method": "r²SCAN", "program": "dft", "energy_above_hull_meV_per_atom": 0, "magnetic_order": "none"}, "run_times": {"this_property": ["r²SCAN relaxation in a fixed cell for the elastic constants, 9 runs (12 atoms, 150 k-points): from 7 s (1 step) to 18 s (5 steps) on 16 vCPUs (AMD EPYC), summing to 2.0 min."]}}